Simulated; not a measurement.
{"formula": "Bi3SnSe6", "space_group": "P2_1/m", "property": "band gap", "method": {"name": "HSE06, without phonons or spin–orbit coupling, but for the values that name the coupling", "program": "dft", "known_error": "In our tests HSE06 closed several narrow gaps, of up to 0.3 eV, and an optical one of 0.75 eV. A zero can also be false where the real crystal has a lower symmetry."}, "notes": ["The calculation keeps the crystal's symmetry, so it could miss a gap that needs orbitals or charges to order, or atoms to pair."], "values": {"band_gap_eV": 0.0, "band_gap_with_spin_orbit_eV": 0.0}, "structure": {"cell": {"a": 12.259, "b": 4.028, "c": 12.46, "beta": 108.62}, "sites": [["Bi", "2e", 0.0414, 0.25, 0.3283], ["Bi", "2e", 0.4253, 0.25, 0.8452], ["Bi", "2e", 0.6569, 0.25, 0.5673], ["Sn", "2e", 0.8056, 0.25, 0.0354], ["Se", "2e", 0.038, 0.25, 0.8901], ["Se", "2e", 0.2334, 0.25, 0.2616], ["Se", "2e", 0.3838, 0.25, 0.0612], ["Se", "2e", 0.4374, 0.25, 0.6107], ["Se", "2e", 0.7476, 0.25, 0.2251], ["Se", "2e", 0.8735, 0.25, 0.5115]], "relaxed_in": "r²SCAN+rVV10", "starting_structure": "a calculated one from the Alexandria database"}, "ground_state": {"method": "r²SCAN+rVV10", "program": "dft", "energy_above_hull_meV_per_atom": 79, "band_gap_eV": 0.0, "band_gap_with_spin_orbit_eV": 0.0, "magnetic_order": "none"}, "notes_on_the_results": {"notes": ["When HSE06 is made self-consistent with spin–orbit coupling, there is still no gap."]}, "run_times": {"this_property": ["HSE06 single point with band energies (20 atoms, 36 k-points, bands at 13 k-points): 73 s on 32 vCPUs (Intel Xeon).", "r²SCAN+SOC single point with band energies (20 atoms, 48 k-points, with a search for the band edges over many further k-points): 60 s on 16 vCPUs (AMD EPYC).", "HSE06+SOC single point with band energies (20 atoms, 36 k-points, bands at 4 k-points): 48 min on 8 vCPUs (Intel Xeon).", "r²SCAN single point (20 atoms, 18 k-points): 40 s on 4 vCPUs (Intel Xeon).", "r²SCAN single point (20 atoms, 144 k-points): 18 s on 16 vCPUs (AMD EPYC).", "r²SCAN single point with band energies, 3 runs (20 atoms, 90 k-points): from 14 s (bands at 17 k-points) to 66 s (bands at 148 k-points) on 16 vCPUs, summing to 1.8 min.", "Together these used 7.9 vCPU-hours."]}}